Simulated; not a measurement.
{"formula": "CaSb", "space_group": "P-62m", "property": "band gap", "method": {"name": "HSE06, without phonons or spin–orbit coupling, but for the values that name the coupling", "program": "dft", "known_error": "In our tests HSE06 closed several narrow gaps, of up to 0.3 eV, and an optical one of 0.75 eV. A zero can also be false where the real crystal has a lower symmetry."}, "structure": {"cell": {"a": 8.354, "c": 6.381}, "sites": [["Ca", "3f", 0.3252, 0, 0], ["Ca", "3g", 0.6552, 0, 0.5], ["Sb", "2e", 0, 0, 0.2723], ["Sb", "4h", "1/3", "2/3", 0.2391]], "relaxed_in": "r²SCAN+rVV10", "starting_structure": "a guess, made by putting other elements into another crystal's structure, and relaxing or resizing it with learned potentials"}, "values": {"band_gap_eV": 0.0, "band_gap_with_spin_orbit_eV": 0.0}, "ground_state": {"method": "r²SCAN+rVV10", "program": "dft", "energy_above_hull_meV_per_atom": 0, "band_gap_eV": 0.0, "band_gap_with_spin_orbit_eV": 0.0, "magnetic_order": "none"}, "notes_on_the_results": {"notes": ["The valence and conduction bands overlap, by at least 0.43 eV.", "When HSE06 is made self-consistent with spin–orbit coupling, any gap is still under 0.05 eV."]}, "run_times": {"this_property": ["HSE06 single point with band energies (12 atoms, 80 k-points, bands at 3 k-points): 75 s on 16 vCPUs (AMD EPYC).", "HSE06+SOC single point with band energies (12 atoms, 80 k-points, bands at 1 k-point): 3.9 min on 32 vCPUs (AMD EPYC).", "Together these used 2.4 vCPU-hours."]}}